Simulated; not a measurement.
{"formula": "Li8CdGa2", "space_group": "R-3m", "property": "plasma frequency and Fermi velocity", "method": {"name": "r²SCAN", "program": "The DFT code and BoltzTraP2 26.3.1", "known_error": "In our tests on 28 metals, its plasma frequencies missed the measured ones by 13% in the median and were mostly too high, most of all in the magnets Fe and FeSn, at 1.7 and 2.6 times the measured."}, "notes": ["BoltzTraP2 interpolated the bands from 1008 irreducible k-points. The sums over the Fermi surface are at 300 K, without spin–orbit coupling. The plasma frequency is Drude's, unscreened. All electrons are taken to have one mean free path λ, which isn't calculated. Correlations that make electrons heavier are left out."], "values": {"plasma_frequency_eV": 5.63, "rms_fermi_velocity_1e5_m_per_s": 7.63, "resistivity_times_mean_free_path_1e-16_ohm_m2": 12.4, "lowest_plasma_frequency_eV": 5.52, "highest_plasma_frequency_eV": 5.69, "resistivity_times_mean_free_path_along_best_axis_1e-16_ohm_m2": 12.0, "resistivity_times_mean_free_path_along_worst_axis_1e-16_ohm_m2": 13.2}, "structure": {"cell": {"a": 4.557, "c": 30.408}, "sites": [["Li", "6c", 0, 0, 0.0939], ["Li", "6c", 0, 0, 0.1792], ["Li", "6c", 0, 0, 0.2679], ["Li", "6c", 0, 0, 0.3678], ["Cd", "3a", 0, 0, 0], ["Ga", "6c", 0, 0, 0.4581]], "relaxed_in": "r²SCAN", "starting_structure": "a calculated one from the Open Quantum Materials Database"}, "ground_state": {"method": "r²SCAN", "program": "dft", "energy_above_hull_meV_per_atom": 11, "magnetic_order": "none"}, "notes_on_the_results": {"notes": ["The plasma frequency is 5.69 eV in the ab plane and 5.52 along c, with a root mean square of 5.63. On their own k-mesh, these sums have 0.35 states per eV and atom at the Fermi level.", "The resistivity times λ is 12.0 × 10⁻¹⁶ Ω m² in the ab plane and 13.2 along c, with a harmonic mean of 12.4."]}, "run_times": {"this_property": ["r²SCAN single point with band energies (11 atoms, 338 k-points, bands at 50 k-points): 18 s on 4 vCPUs (Intel Xeon).", "r²SCAN single point with band energies, 6 runs (11 atoms, 338 k-points): from 7 s to 20 s (both of those: bands at 320 k-points) on 16 vCPUs, summing to 80 s.", "BoltzTraP2, band interpolation and Boltzmann transport, 4 runs (11 atoms, 7 bands): from 8 s (50 irreducible k-points) to 14 s (1,008 irreducible k-points) on 4 vCPUs (AMD EPYC), summing to 46 s.", "Together these used 26 vCPU-minutes."]}}